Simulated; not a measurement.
{"formula": "Pd3As2S8", "space_group": "P-3m1", "property": "Bader charges", "method": {"name": "r²SCAN+rVV10, with Bader's analysis of the density", "program": "our DFT code", "known_error": "In our tests on over 100 crystals, our DFT code's and VASP's mean charges of an element differed by 0.01 e in the median, and by about 0.3 e at most, in perchlorates, where our DFT code's match a calculation with all the electrons."}, "notes": ["Sites are numbered by element in the order of the structure's list, and are given only where an element's atoms differ by 0.05 e or more.", "A Bader charge is not an oxidation state: in a salt it's usually smaller, and in an alloy it also counts how the atoms share the space.", "Our own script averages the atoms' charges, and gives any maximum of the density on a bond between two like atoms of a non-metal or metalloid to those atoms.", "The remaining notes are on the crystal's structure and ground state.", "The gap in r²SCAN+rVV10 is typically 20 to 30% too narrow, by our tests."], "structure": {"cell": {"a": 6.901, "c": 7.436}, "sites": [["Pd", "3e", 0.5, 0, 0], ["As", "2d", "1/3", "2/3", 0.3429], ["S", "2d", "1/3", "2/3", 0.6177], ["S", "6i", 0.1751, 0.8249, 0.1769]], "relaxed_in": "r²SCAN+rVV10", "starting_structure": "a calculated one from the Open Quantum Materials Database"}, "values": {"mean_charges_e": {"Pd": 0.4, "As": 1.15, "S": -0.44}, "charges_of_unlike_sites_e": {"S1": -0.56, "S2": -0.4}, "mean_basin_volumes_Å3": {"Pd": 17.7, "As": 15.4, "S": 26.4}}, "ground_state": {"method": "r²SCAN+rVV10", "program": "our DFT code", "energy_above_hull_meV_per_atom": 91, "magnetic_order": "none"}, "notes_on_the_results": {"notes": ["The basins leave out 4% of the cell, where the density is under 0.001 electrons per bohr³."]}, "run_times": {"this_property": ["Our DFT code, r²SCAN+rVV10 single point with Bader charges (13 atoms, 144 k-points): 26 s on 4 vCPUs (AMD EPYC)."]}}